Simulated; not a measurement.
{"formula": "CuIr2S4", "space_group": "Fd-3m", "property": "vacancy", "of": {"defect": "Ir vacancy", "charge": 0}, "method": {"name": "r²SCAN supercell, relaxed in a fixed cell", "program": "dft", "known_error": "In 25 pure metals the vacancy's energy was 0.3 eV from the measured one on average and up to 1.1 eV off; no alloy or metallic compound was checked, and of magnetic compounds only two oxides, whose O vacancies were 0.3 and 0.9 eV too high."}, "notes": ["It is in a supercell of 56 atoms that repeats every 9.9 Å.", "In the compound the chemical potential of Ir is at most its element's, and wherever it is lower, the vacancy costs less by as much.", "The values leave out spin–orbit coupling."], "structure": {"origin_choice": 2, "cell": {"a": 9.856}, "sites": [["Cu", "8a", 0.125, 0.125, 0.125], ["Ir", "16d", 0.5, 0.5, 0.5], ["S", "32e", 0.2599, 0.2599, 0.2599]], "relaxed_in": "r²SCAN", "starting_structure": "a measured one from the Crystallography Open Database"}, "values": {"formation_energy_with_its_atom_put_in_its_element_eV": 2.59, "the_same_with_no_atom_moved_eV": 3.29, "element_as": "fcc Ir (space group Fm-3m)", "change_of_net_moment_muB": 0.0}, "ground_state": {"method": "r²SCAN", "program": "dft", "energy_above_hull_meV_per_atom": 0, "magnetic_order": "none"}, "notes_on_the_results": {"notes": ["Relaxing moves the nearest atoms: 6 S by 0.11 Å outwards.", "A learned potential (PET-OMat) gave DFT its first guess, and found no other low minimum by pushing the atoms around this vacancy."]}, "run_times": {"this_property": ["The learned potential PET-OMat, relaxations of a supercell with a vacancy (55 atoms, 1 defect position): 49 s on 16 vCPUs (AMD EPYC).", "r²SCAN relaxation in a fixed cell, 2 runs (3×3×3 k-mesh): 21 s (56 atoms, 4 steps) and 23 s (55 atoms, 5 steps) on 16 vCPUs (AMD EPYC).", "r²SCAN single point, 4 runs (55 atoms): from 13 s (3×3×3 k-mesh) to 63 s (256 k-points) on 16 vCPUs (AMD EPYC), summing to 2.3 min.", "r²SCAN single point, 2 runs (14 atoms): 7 s (108 k-points) and 18 s (1,024 k-points) on 4 vCPUs (AMD EPYC).", "Together these used 63 vCPU-minutes.", "Its runs, timed or not, include those on the perfect crystal, but not any shared ones behind its element's energy."]}}